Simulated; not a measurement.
{"formula": "AgHgSBr", "space_group": "Pmma", "property": "dielectric response", "method": {"name": "r²SCAN perturbation theory for the field, and r²SCAN+rVV10 finite displacements for the vibrations, at 0 K", "program": "dft", "known_error": "In our tests against measurements, in r²SCAN, electronic permittivities over 5, in transition metals' compounds, were typically 16% too high (12 crystals)."}, "notes": ["The indices and the reflectance, at normal incidence, hold well below the gap and above the vibrations, and the polarisability is by Clausius and Mossotti's relation. A single permittivity is a mean over directions, and the single index and the reflectance follow from the mean electronic permittivity. The principal indices are listed lowest first, and the birefringence is their spread.", "Tensors have x along a and y in the plane of a and b, and a Born tensor is that of the atom at its site's listed position, with a row for each direction of the field. An element's sites are numbered in the structure's order.", "The listed frequencies are harmonic, at Γ and transverse, with each degenerate set given once, and a negative one is imaginary. Stability away from Γ wasn't calculated.", "The values leave out spin–orbit coupling.", "The remaining notes are on the crystal's structure and ground state.", "A real form can lie above another if it is made at high pressure or temperature. DFT can also misrank two forms, as r²SCAN puts rutile above anatase, and hcp Co above bcc.", "r²SCAN+rVV10 puts Cu's and Ag's filled d levels too high, so such a compound's gap is typically 0.6 to 1.1 eV too narrow, and can close."], "caution": "Some of these results are doubtful; see the notes after them.", "values": {"static_permittivity": null, "electronic_permittivity": 5.46, "ionic_permittivity": null, "refractive_index": 2.34, "principal_refractive_indices": [2.302, 2.349, 2.359], "birefringence": 0.057, "reflectance_below_the_gap": 0.16, "electronic_polarisability_Å3_per_formula_unit": 14.9, "static_permittivity_tensor": null, "electronic_permittivity_tensor": [[5.52, 0, 0], [0, 5.3, 0], [0, 0, 5.56]], "born_charges_e": [{"site": "Ag", "mean": 1.18, "tensor": [[1.15, 0, 0.1], [0, 0.95, 0], [0.23, 0, 1.45]]}, {"site": "Hg1", "mean": 1.82, "tensor": [[1.62, 0, -0.49], [0, 1.62, 0], [0.07, 0, 2.21]]}, {"site": "Hg2", "mean": 1.89, "tensor": [[2.35, 0, 0], [0, 1.54, 0], [0, 0, 1.78]]}, {"site": "S", "mean": -1.29, "tensor": [[-1.55, 0, 0.26], [0, -0.82, 0], [0.23, 0, -1.49]]}, {"site": "Br1", "mean": -1.81, "tensor": [[-1.96, 0, 0], [0, -1.98, 0], [0, 0, -1.49]]}, {"site": "Br2", "mean": -1.69, "tensor": [[-1.21, 0, 0], [0, -1.42, 0], [0, 0, -2.43]]}], "infrared_active_frequencies_cm-1": [-19, 35, 39, 44, 49, 56, 58, 67, 72, 72, 79, 81, 87, 90, 98, 144, 278, 307, 330, 334, 336], "permittivity_that_each_adds": null, "other_optical_frequencies_cm-1": [-13, 20, 27, 35, 39, 39, 56, 57, 60, 66, 67, 75, 77, 79, 83, 104, 137, 263, 271, 272, 290, 295, 302, 330], "highest_polar_longitudinal_frequency_cm-1": 345}, "structure": {"cell": {"a": 9.209, "b": 4.711, "c": 9.61}, "sites": [["Ag", "4i", 0.0864, 0, 0.2898], ["Hg", "2b", 0, 0.5, 0], ["Hg", "2f", 0.25, 0.5, 0.7277], ["S", "4j", -0.008, 0.5, 0.7521], ["Br", "2e", 0.25, 0, 0.0109], ["Br", "2e", 0.25, 0, 0.5259]], "relaxed_in": "r²SCAN+rVV10", "starting_structure": "a measured one from the Crystallography Open Database"}, "ground_state": {"method": "r²SCAN+rVV10", "program": "dft", "energy_above_hull_meV_per_atom": 10, "magnetic_order": "none"}, "notes_on_the_results": {"notes": ["The static permittivity is too unsure to count as a result. A polar vibration, at 19i cm⁻¹, is too near zero to tell whether the crystal would distort, since for such a vibration a real frequency under 20 cm⁻¹ can't be told from an imaginary one. From the electrons and the real vibrations alone, the static permittivity would be 11.5 along a, 11.2 along b and 11.4 along c, with a mean of 11.3. That leaves out a polar vibration that came out imaginary or at zero, so a real crystal's value may be far higher for a field along that vibration's dipole.", "The lowest optical vibration's kinetic energy is 84% Ag and 10% Br, and the highest one's 79% S and 20% Hg.", "By site, the lowest vibration's kinetic energy is 84% Ag and 10% Br2.", "The structure's symmetry forbids piezoelectricity.", "The remaining notes are on the crystal's structure and ground state.", "The crystal lies 10 meV per atom above another structure of this formula, one from our own calculations in space group Pbam."]}, "run_times": {"this_property": ["r²SCAN+rVV10 finite-difference Γ-point phonons with their ground state (16 atoms, 32 k-points): 73 s on 16 vCPUs (AMD EPYC).", "r²SCAN DFPT permittivity and Born charges with their ground state (16 atoms, 32 k-points, further k-points of its own for the field's response): 2.5 min on 4 vCPUs (Intel Xeon 6975P-C).", "Together these used 30 vCPU-minutes."]}}